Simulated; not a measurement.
{"formula": "TlV3O6(SeO3)2", "space_group": "P6_3", "property": "band gap under pressure", "method": {"name": "r²SCAN, from cells of slightly less and more volume with the shape and atoms relaxed, at 0 K", "program": "dft", "known_error": "In our tests of r²SCAN on nine mostly stiff crystals without moments, the gap's dE/d ln V was on average 1.0 eV from the measured one and its dE/dP 7 meV per GPa, though a soft crystal's error per GPa can be many times that."}, "notes": ["The slopes leave out spin–orbit coupling, which can change them.", "The remaining notes are on the crystal's structure and ground state.", "In our tests on thirteen oxides of pentavalent V, the gap in r²SCAN was from 13% narrower than the measured one to 30% wider, and more often wider."], "caution": "Some of these results are doubtful; see the notes after them.", "values": {"gap_slope_with_pressure_meV_per_GPa": null, "gap_slope_with_log_volume_eV": 0.64, "least_direct_gap_slope_with_log_volume_eV": 0.62, "hydrostatic_bulk_modulus_GPa": null}, "structure": {"cell": {"a": 7.096, "c": 11.607}, "sites": [["Tl", "2b", "1/3", "2/3", -0.0379], ["V", "6c", 0.1233, 0.334, 0.3203], ["Se", "2a", 0, 0, 0.1013], ["Se", "2b", "1/3", "2/3", 0.5438], ["O", "6c", 0.0801, 0.5383, 0.2956], ["O", "6c", 0.1174, 0.8662, 0.1653], ["O", "6c", 0.1224, 0.8699, 0.8529], ["O", "6c", 0.1983, 0.7825, 0.4813]], "relaxed_in": "r²SCAN", "starting_structure": "a measured one from the Crystallography Open Database"}, "ground_state": {"method": "r²SCAN", "program": "dft", "energy_above_hull_meV_per_atom": 0, "band_gap_eV": 2.84, "band_gap_with_spin_orbit_eV": 2.82, "magnetic_order": "none"}, "notes_on_the_results": {"notes": ["With 2% less and more volume (steps of 0.02 in ln V), and the shape and atoms relaxed, the pressure changes by +0.63 and −0.49 GPa, which is a bulk modulus of 28.0 GPa. Each 1% of volume changes a by 0.13% and c by 0.73%. Since layers, chains and molecules are too easily squeezed without dispersion forces, that modulus can't be trusted, and nor can a slope per GPa, so neither counts as a result.", "The r²SCAN gap changes by −12 meV when squeezed and by +14 meV when stretched, so dE/d ln V is 0.64 eV and dE/dP is −22.9 meV per GPa.", "The least direct gap changes by −11 meV when squeezed and by +14 meV when stretched, so its dE/d ln V is 0.62 eV and its dE/dP is −22.1 meV per GPa.", "A slope of under 1 eV in the volume is within the method's error, so even its sign is unsure.", "The remaining notes are on the crystal's structure and ground state.", "The crystal's relaxation moved far from the starting structure."]}, "run_times": {"this_property": ["r²SCAN relaxation in a fixed cell, 5 runs (36 atoms, 108 k-points): from 32 s (1 step) to 59 s (8 steps) on 16 vCPUs (AMD EPYC), summing to 3.7 min.", "r²SCAN single point with band energies, 3 runs (36 atoms, 32 k-points): from 17 s (bands at 30 k-points) to 25 s (bands at 31 k-points) on 16 vCPUs (AMD EPYC), summing to 67 s.", "Together these used 77 vCPU-minutes."]}}